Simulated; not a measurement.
{"formula": "Co2TiGa", "space_group": "Fm-3m", "property": "relaxed structure and ground state", "method": {"name": "LDA", "program": "dft", "in_general": "The crystal is relaxed with density functional theory in a plane-wave PAW code, using LDA, the local density approximation, with spin. DFT starts from a learned potential's guess (PET-MAD or PET-OMat) where that lies near the starting structure, and from the starting structure too where the guess goes far. A few collinear magnetic orders are tried wherever a moment survives, and the relaxation keeps the starting symmetry unless such an order lowers it. All this is at 0 K, for perfectly ordered crystals, without zero-point energy, spin–orbit coupling, a Hubbard U or long-range dispersion forces.", "caveats": ["Its PAW files were made for PBE, and in tests two programs' LDA formation energies typically differed by 0.01 eV per atom, and by 0.02 in oxides."]}, "structure": {"cell": {"a": 5.688}, "sites": [["Co", "8c", 0.25, 0.25, 0.25], ["Ti", "4a", 0, 0, 0], ["Ga", "4b", 0.5, 0.5, 0.5]], "relaxed_in": "LDA", "starting_structure": "a measured one from the Crystallography Open Database", "before_relaxation": {"space_group": "Fm-3m", "cell": {"a": 5.848}, "sites": [["Co", "8c", 0.25, 0.25, 0.25], ["Ti", "4a", 0, 0, 0], ["Ga", "4b", 0.5, 0.5, 0.5]]}}, "values": {"volume_Å3_per_atom": 11.5, "density_g_per_cm3": 8.5, "formation_energy_eV_per_atom": -0.601, "band_gap_eV": 0.0, "magnetic_order": "ferromagnetic", "net_spin_moment_μB_per_formula_unit": 0.73, "largest_atomic_spin_moment_μB": 0.39}, "measured": ["Measured at an unlisted temperature: a = 5.848 Å (Ooiwa, Journal of the Physical Society of Japan 54, 1581, 1985; COD 1525031). The relaxed volume is 8.0% smaller."], "notes_on_the_results": {"notes": ["Relaxed Co₂TiGa: space group Fm-3m, 4 atoms in the primitive cell, 11.50 Å³ per atom, 8.50 g/cm³", "Neighbours: Co has 4 Ti at 2.46 Å, 4 Ga at 2.46 Å and 6 Co at 2.84 Å. Ti has 8 Co at 2.46 Å and 6 Ga at 2.84 Å. Ga has 8 Co at 2.46 Å and 6 Ti at 2.84 Å.", "Formation energy: −0.601 eV per atom, from ferromagnetic hcp Co (space group P6_3/mmc), ω-Ti (space group P6/mmm; LDA puts this form 24 meV per atom lower than hcp Ti) and α-Ga (space group Cmce).", "Magnetism: undecided, since the lowest states are too close to rank with confidence. One has opposed spins and no net moment, and the results here are for another, which is ferromagnetic, with a net moment of 0.73 μB per formula unit (μ₀M = 0.184 T). The moments within atomic spheres, whose radii are about 0.4 of each atom's shortest bond and so grow with it, are Co 0.39, Ti −0.04 μB. DFT often gives a metal weak moments that the real one lacks, so these may not be real.", "This is the lowest state found from seven collinear starts. On the structure relaxed from parallel spins, rougher runs with fewer k-points give the states these energies in meV per Co, by the share of Co–Co pairs that are opposed: parallel, 0; 1/3 at 2.84 Å (0.3 μB on Co), +2.4; no moments, +4.5. With the full k-points, and relaxed only where that promised a gain, the best other state lies 2.7 meV per Co higher.", "Band gap (LDA): none, so it is a metal. The density of states at the Fermi level, averaged over about 0.1 eV, is 0.73 per eV per atom. Its spin polarisation is 28%, in favour of the majority spin."]}, "run_times": {"this_calculation": ["LDA single point, 5 runs: from 4 s (4 atoms, 9×9×9 k-mesh, light settings) to 8 s (4 atoms, 6×6×6 k-mesh, spin-polarised) on 4 vCPUs, summing to 27 s.", "LDA single point (8 atoms, 2,744 k-points, spin-polarised): 21 s on 16 vCPUs (Intel Xeon).", "LDA relaxation, 2 runs (4 atoms, spin-polarised): 11 s (17×17×17 k-mesh, 4 steps) and 13 s (9×9×9 k-mesh, 5 steps) on 4 vCPUs.", "LDA relaxation (4 atoms, 5,488 k-points, spin-polarised, 4 steps): 9 s on 16 vCPUs (Intel Xeon).", "LDA single point, 5 runs (spin-polarised, light settings): from 5 s (4 atoms, 9×9×9 k-mesh) to 55 s (8 atoms, 432 k-points) on 4 vCPUs, summing to 2.2 min.", "LDA single point, 2 runs (8 atoms, 432 k-points, spin-polarised, light settings): 27 to 29 s each on 16 vCPUs (AMD EPYC).", "LDA single point with band energies (4 atoms, 5,488 k-points, bands at 145 k-points, spin-polarised): 32 s on 4 vCPUs (Intel Xeon).", "Together these used 37 vCPU-minutes."]}}